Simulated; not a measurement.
{"formula": "MnSb2S4", "space_group": "C2/m", "property": "surface energy and band edges", "of": {"face": "(1 0 0)", "termination": "Sb, with 2 S at 1.27 Å beneath it as cut"}, "method": {"name": "r²SCAN+rVV10 on a slab", "program": "dft", "known_error": "Magnets with a gap are untested, and on ten faces of other crystals ionisation energies were on average 0.8 eV too low in r²SCAN and 0.4 eV off in HSE06, and up to 1.7 and 1.1 too low."}, "notes": ["The slab was started in the crystal's magnetic order, and no other was tried at the face.", "The band edges are the crystal's own, and leave out the face's states in the gap.", "Layers, chains or molecules can stay where the learned potential left them, with forces under the limit, so the outer atoms' moves are unsure.", "The moments are sizes, for each element's outermost atoms, however deep those lie. Each is within a sphere whose radius is about 0.4 of its atom's shortest bond, so a change in that bond at the face changes the value by that alone.", "The cut isn't flat, but goes round some atoms.", "The cut breaks only long contacts, 17.5 Sb–S (2.99 to 3.24 Å) per nm², for the two new faces together.", "The slab's atoms weren't shaken in DFT, so any distortion that orders the orbitals at the face may have been missed. In our tests with a U on six faces whose ions have a choice of orbitals, shaking lowered two surface energies, by 12 and 23%.", "The slab is bare and stoichiometric. A learned potential (PET-OMat) chose its cut and starting positions, from which r²SCAN+rVV10 relaxed it, with its middle held. A reconstruction may have been missed.", "The values leave out spin–orbit coupling.", "The remaining notes are on the crystal's structure and ground state.", "A non-collinear magnetic order, of which none was calculated, may be lower.", "Without a U, the gap in r²SCAN+rVV10 of a compound with moments on an open d shell can be several times too narrow.", "r²SCAN+rVV10 can choose the wrong magnetic order, or give one to a crystal that really has none."], "values": {"surface_energy_J_per_m2": 0.42, "ionisation_energy_eV": 4.29, "electron_affinity_eV": 3.13, "gap_at_face_eV": 0.36, "empty_surface_states_below_conduction_bottom_eV": 0.8, "tensile_surface_stress_averaged_over_directions_N_per_m": 0.6, "outer_atoms_move_out_from_slab_middle_A": {"Sb": -0.12}, "moment_within_spheres_of_topmost_atoms_μB": {"Mn": 4.28}, "their_moment_within_spheres_in_the_crystal_μB": {"Mn": 4.29}}, "structure": {"cell": {"a": 12.557, "b": 3.802, "c": 15.062, "beta": 113.94}, "sites": [["Mn", "2a", 0, 0, 0], ["Mn", "2c", 0, 0, 0.5], ["Sb", "4i", 0.2312, 0, 0.3736], ["Sb", "4i", 0.3546, 0, 0.1306], ["S", "4i", 0.0069, 0, 0.1674], ["S", "4i", 0.1608, 0, 0.6724], ["S", "4i", 0.3441, 0, 0.9623], ["S", "4i", 0.3876, 0, 0.5412]], "relaxed_in": "r²SCAN+rVV10", "starting_structure": "a calculated one from the Materials Project", "slab": {"atoms": 84, "thickness_A": 17.2, "surface_cell": {"a": 7.6, "b": 15.06, "gamma": 90.1}}}, "ground_state": {"method": "r²SCAN+rVV10", "program": "dft", "energy_above_hull_meV_per_atom": 2, "magnetic_order": "antiferromagnetic"}, "notes_on_the_results": {"notes": ["A calculation of the band edges in HSE06 failed."]}, "run_times": {"this_property": ["The learned potential PET-OMat, first guess at the structure, which DFT may not use (28 atoms): 11 s on 4 vCPUs (AMD EPYC).", "The learned potential PET-OMat, screening and relaxations of candidate slabs, 4 runs: from 80 s (at most 96 atoms, 1 face) to 4.5 min (at most 96 atoms, 13 faces) on 16 vCPUs, summing to 12 min.", "r²SCAN+rVV10 single point, 16 runs (spin-polarised): from 14 s (28 atoms, 4 k-points, cell with vacuum) to 5.1 min (140 atoms, 8 k-points, cell with vacuum) on 16 vCPUs (AMD EPYC), summing to 22 min.", "r²SCAN+rVV10 relaxation in a fixed cell, 8 runs (spin-polarised, cell with vacuum): from 49 s (28 atoms, 9 k-points, 7 steps) to 4.7 min (140 atoms, 3 k-points, 7 steps) on 16 vCPUs (AMD EPYC), summing to 27 min.", "r²SCAN+rVV10 single point with band energies, 5 runs (spin-polarised): from 19 s (28 atoms, 18 k-points, bands at 1 k-point) to 10 min (140 atoms, 8 k-points, bands at 11 k-points, cell with vacuum) on 16 vCPUs (AMD EPYC), summing to 27 min.", "HSE06 single point with band energies (28 atoms, 18 k-points, bands at 7 k-points, spin-polarised): 1.8 min on 32 vCPUs (AMD EPYC).", "HSE06 single point (28 atoms, 4 k-points, spin-polarised, cell with vacuum): 13 min on 16 vCPUs (AMD EPYC).", "HSE06 single point, 2 runs (84 atoms, 3 k-points, spin-polarised, cell with vacuum): 49 to 75 min each on 32 vCPUs (AMD EPYC).", "HSE06 single point, unfinished (56 atoms, 6 k-points, spin-polarised, cell with vacuum): 5.0 h on 32 vCPUs (AMD EPYC).", "Together these used 254 vCPU-hours.", "These runs were for 4 cuts of its faces together."]}}